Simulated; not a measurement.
{"what": "Modifying a surface, as before an etch: O replaced by S, on bare tetragonal SrTiO₃(001), TiO₂-ended", "coverage": "12 exchanges in the cell, which is 9.9 per nm², or 3 for each (1×1) cell of the unreconstructed face (a tetragonal cell, with twice the cubic one's area)", "series": "The coverage changes, through 1, 3, 6, 9, 12 and 18 in the cell.", "method": "Plane-wave PAW DFT in our DFT code, with a smooth cutoff centred on 570 eV, a Γ-centred 2×2 mesh, a dipole correction, and Gaussian smearing of 0.02 eV, extrapolated to zero. Slabs and gases were relaxed in r²SCAN+rVV10. RPBE, rev-vdW-DF2 and HSE06 are single points on the r²SCAN+rVV10 structures and lattice, and of those only rev-vdW-DF2 has dispersion. The cell keeps the untreated lattice, so a modified layer can be strained. Energies have no zero-point, thermal or spin–orbit terms, and none is a barrier. Each slab's energy had a search for lower electronic states, spin-polarised ones included (a lighter one in HSE06). Each gas is the lowest of a few shapes, in each functional's own lowest spin, which needn't be the measured ground state.", "starting_surface": "Sr₁₆Ti₂₄O₆₄, over 121.1 Å². The slab was cut from the bulk crystal, with 5 planes, of which the lowest 2 are held. Its back is bare and relaxed. This slab is the plain cut of the crystal's low-temperature form, and leaves out any reconstruction of the real face.", "search": "Basin hopping with short anneals, on the learned potentials PET-MAD-XS and PET-MAD-S (1.6), which have no spin, tried 22,495 structures, with the added atoms on the surface, in its bonds and beneath it. From the lowest, 200 more were tried on another learned potential. The lowest structures at a lower coverage (repeated at other sites) and at a neighbouring coverage (after a further search) were also tried here, first on a learned potential. The surface's own atoms could move, but none was added or lost beyond the exchange, which fixes only the net composition. A structure didn't count if a molecule had come off, if two like added atoms had bonded, if one lay among the held atoms, or if it stood over 6 Å above the starting top. DFT calculated 19 of them and relaxed 13, with PET-MAD-S choosing the optimiser's steps. The lowest in this cell needn't be the real surface's form, nor one that it can reach.", "known_errors": "This surface's values haven't been checked against measurements. On elemental metals, r²SCAN+rVV10 overbound 14 measured adatoms by a mean 12% of their bonds (0.41 eV), and RPBE erred by 5%. Against nine measured enthalpies of reactions among main-group gases, the bare electronic energies were off by a mean 2% (0.16 eV) in r²SCAN+rVV10, 8% in RPBE, 5% in rev-vdW-DF2 and 2% in HSE06. Against four of tungsten's fluorides, which also lack spin–orbit coupling, r²SCAN+rVV10 overbound by a mean 7% (0.9 eV). Removal energies haven't been checked against measurements, and aren't etch rates. They can jump by several eV between coverages, with how well the hole heals. Of about 1,600 whose remaining atoms another calculation also reached, a fifth were over 10% lower with the rest in its lowest known form. RPBE's removal energies can be far below the others'. In one test each on Si, TiN and HfO₂, relaxing the slabs in RPBE at its own volume raised them by 1, 5 and 19% (up to 0.65 eV), which closed under a fifth of that difference. A second search, twice as hard and from another seed, ended over 0.05 eV a cell above or below the first in 3 of 78 plain overlayers, and in 33 of 76 rebuilt layers. Those 33 differed by a median 3% of the mean reaction energy (0.04 eV), and four by over 10%. On the same structures and one k-point, VASP differed from our DFT code by a mean 0.7% in both 173 reaction energies (0.01 eV) and 100 removal energies (0.03 eV). Lower structures can still have been missed. A rebuilt layer's shift of levels depends on the structure that its search ended in, which all the methods share. In 76 such layers a second search moved it by a mean 22% (0.24 eV) in r²SCAN+rVV10, and by up to 2 eV, with a change of sign. It moved 78 plain overlayers' shifts by a mean 4%, and seven of those by 0.05 to 0.5 eV.", "lowest_structure_in_r²SCAN+rVV10": "Back bonds broken in the cell, besides those of the atoms that were exchanged: 20. Added atoms that lie beneath a neighbour: 6. Atoms other than H, N, O, S and halogens that lie over 1.2 Å from the starting places that they best match: 5 Sr (up to 3.0 Å; 4 lifted by over 1.5 Å, and at most 2.7) and 8 Ti (up to 2.8 Å; 4 lifted by over 1.5 Å, and at most 1.9). With so many moved, another matching of the atoms could give far fewer broken and new bonds. New bonds among the surface's own atoms: 8 Ti–O and 1 Sr–O.", "reaction_energies_eV (negative is downhill)": [{"reaction": "O(surface) + H₂S(g) → S(surface) + H₂O(g)", "mean_from_the_starting_surface": {"r²SCAN+rVV10": 0.16, "RPBE": 0.03, "rev-vdW-DF2": 0.15, "HSE06": 0.01}, "methods_on_its_sign": "too near zero to tell", "mean_from_9_to_12_in_the_cell": {"r²SCAN+rVV10": 0.14, "RPBE": -0.08, "rev-vdW-DF2": 0.13, "HSE06": -0.06}}, {"reaction": "O(surface) + 1/2 S₂(g) → S(surface) + 1/2 O₂(g)", "mean_from_the_starting_surface": {"r²SCAN+rVV10": 1.82, "RPBE": 1.62, "rev-vdW-DF2": 1.81, "HSE06": 1.68}, "methods_on_its_sign": "they agree"}], "the_modified_layer": {"about": "All in r²SCAN+rVV10, as means over each group. For the surface's own atoms, two numbers are the values before and after the modification. Bonds are judged by distance. A back bond joins two of the starting surface's atoms, other than H and terminal groups, and counts as broken once it's 25% longer or another atom has gone into it. ICOHP (more negative for a stronger covalent bond, and not a bond energy) and the bond order ICOBI come from our DFT code's own, still provisional projection, and compare only between bonds of the same elements. Bader's charges are left out where their basins are in doubt. Löwdin's depend on the projection, and show only trends.", "added_atoms": [{"atoms": "3 S, bonded to 3 Sr and 2 Ti, with at least one of those over 0.6 Å above it", "height_over_those_Å": 0.09, "Bader_charge_e": -1.26, "Löwdin_charge_e": -0.9, "S–Sr": {"length_Å": 3.022, "range_Å": [2.9, 3.13], "ICOHP_eV": -0.81, "ICOBI": 0.12}, "S–Ti": {"length_Å": 2.515, "range_Å": [2.32, 2.79], "ICOHP_eV": -2.83, "ICOBI": 0.56}}, {"atoms": "2 S, bonded to 4 Sr and 2 Ti, with at least one of those over 0.6 Å above it", "height_over_those_Å": 0.1, "Bader_charge_e": -1.31, "Löwdin_charge_e": -0.99, "S–Ti": {"length_Å": 2.567, "range_Å": [2.44, 2.68], "ICOHP_eV": -2.46, "ICOBI": 0.46}, "S–Sr": {"length_Å": 2.955, "range_Å": [2.89, 3.02], "ICOHP_eV": -0.89, "ICOBI": 0.13}}, {"atoms": "2 S, bonded to 2 Ti", "height_over_those_Å": 1.7, "Bader_charge_e": -0.96, "Löwdin_charge_e": -0.48, "S–Ti": {"length_Å": 2.314, "range_Å": [2.26, 2.37], "ICOHP_eV": -4.15, "ICOBI": 0.98}}, {"atoms": "2 S, bonded to 2 Sr and 1 Ti", "height_over_those_Å": 0.84, "Bader_charge_e": -1.23, "Löwdin_charge_e": -0.89, "S–Sr": {"length_Å": 3.039, "range_Å": [2.99, 3.09], "ICOHP_eV": -1.0, "ICOBI": 0.15}, "S–Ti": {"length_Å": 2.254, "ICOHP_eV": -4.97, "ICOBI": 1.16}}, {"atoms": "1 S, bonded to 1 Sr and 2 Ti", "height_over_those_Å": 1.6, "Bader_charge_e": -1.02, "Löwdin_charge_e": -0.6, "S–Sr": {"length_Å": 2.968, "ICOHP_eV": -0.96, "ICOBI": 0.15}, "S–Ti": {"length_Å": 2.376, "ICOHP_eV": -3.7, "ICOBI": 0.83}}, {"atoms": "1 S, bonded to 2 Sr and 1 Ti, with at least one of those over 0.6 Å above it", "height_over_those_Å": 0.01, "Bader_charge_e": -1.28, "Löwdin_charge_e": -0.93, "S–Sr": {"length_Å": 2.928, "ICOHP_eV": -0.97, "ICOBI": 0.15}, "S–Ti": {"length_Å": 2.31, "ICOHP_eV": -4.2, "ICOBI": 0.9}}, {"atoms": "1 S, bonded to 2 Sr and 2 Ti", "height_over_those_Å": 0.52, "Bader_charge_e": -1.2, "Löwdin_charge_e": -0.79, "S–Sr": {"length_Å": 3.043, "ICOHP_eV": -0.9, "ICOBI": 0.13}, "S–Ti": {"length_Å": 2.41, "ICOHP_eV": -3.4, "ICOBI": 0.71}}], "lowest_and_highest_added_atom_over_the_starting_top_Å": [-1.39, 3.4], "mean_distance_to_the_nearest_like_added_atom_Å": {"S": 3.49}, "the_surface's_atoms": [{"atoms": "1 Sr, bonded to 1 S of the added atoms", "rise_Å": 1.37, "Bader_charge_e": [1.62, 1.62], "change_of_Löwdin_charge_e": -0.06, "back_bonds_an_atom": {"before": 8.0, "kept": 2.0, "broken": 3.0, "lost_in_the_exchange": 3.0, "new": {"O": 1.0}}, "kept_back_bonds": {"to": "O", "length_Å": [2.716, 2.484], "ICOHP_eV": [-0.51, -0.87], "ICOBI": [0.054, 0.1]}}, {"atoms": "2 Sr, bonded to 2 S of the added atoms", "rise_Å": 0.09, "Bader_charge_e": [1.62, 1.61], "change_of_Löwdin_charge_e": -0.04, "back_bonds_an_atom": {"before": 8.0, "kept": 5.0, "broken": 1.0, "lost_in_the_exchange": 2.0, "new": {"O": 1.0}}, "kept_back_bonds": {"to": "O", "length_Å": [2.694, 2.667], "ICOHP_eV": [-0.57, -0.65], "ICOBI": [0.062, 0.07]}}, {"atoms": "1 Sr, bonded to 3 S of the added atoms", "rise_Å": -0.23, "Bader_charge_e": [1.62, 1.58], "change_of_Löwdin_charge_e": -0.05, "back_bonds_an_atom": {"before": 8.0, "kept": 4.0, "broken": 1.0, "lost_in_the_exchange": 3.0, "new": {"O": 2.0}}, "kept_back_bonds": {"to": "O", "length_Å": [2.715, 2.579], "ICOHP_eV": [-0.53, -0.71], "ICOBI": [0.058, 0.076]}}, {"atoms": "2 lifted Sr, bonded to 4 S of the added atoms", "rise_Å": 2.61, "Bader_charge_e": [1.62, 1.57], "change_of_Löwdin_charge_e": -0.06, "back_bonds_an_atom": {"before": 8.0, "kept": 2.0, "broken": 3.0, "lost_in_the_exchange": 3.0}, "kept_back_bonds": {"to": "O", "length_Å": [2.648, 2.507], "ICOHP_eV": [-0.66, -0.78], "ICOBI": [0.075, 0.095]}}, {"atoms": "2 lifted Sr, bonded to 5 S of the added atoms", "rise_Å": 2.62, "Bader_charge_e": [1.62, 1.56], "change_of_Löwdin_charge_e": -0.07, "back_bonds_an_atom": {"before": 8.0, "kept": 2.0, "broken": 2.0, "lost_in_the_exchange": 4.0}, "kept_back_bonds": {"to": "O", "length_Å": [2.643, 2.547], "ICOHP_eV": [-0.67, -0.71], "ICOBI": [0.076, 0.084]}}, {"atoms": "7 Ti, bonded to 1 S of the added atoms", "rise_Å": -0.64, "Bader_charge_e": [2.32, 2.25], "change_of_Löwdin_charge_e": -0.05, "back_bonds_an_atom": {"before": 5.6, "kept": 4.0, "lost_in_the_exchange": 1.6, "new": {"O": 0.9}}, "kept_back_bonds": {"to": "O", "length_Å": [1.961, 1.97], "ICOHP_eV": [-4.53, -4.58], "ICOBI": [0.673, 0.697]}}, {"atoms": "1 Ti, bonded to 2 S of the added atoms", "rise_Å": -1.59, "Bader_charge_e": [2.29, 2.18], "change_of_Löwdin_charge_e": -0.14, "back_bonds_an_atom": {"before": 5.0, "kept": 2.0, "lost_in_the_exchange": 3.0, "new": {"O": 2.0}}, "kept_back_bonds": {"to": "O", "length_Å": [1.95, 2.014], "ICOHP_eV": [-4.65, -4.95], "ICOBI": [0.743, 0.83]}}, {"atoms": "4 lifted Ti, bonded to 3 S of the added atoms", "rise_Å": 1.77, "Bader_charge_e": [2.29, 1.97], "change_of_Löwdin_charge_e": -0.31, "back_bonds_an_atom": {"before": 5.0, "kept": 1.5, "broken": 1.0, "lost_in_the_exchange": 2.5}, "kept_back_bonds": {"to": "O", "length_Å": [1.917, 1.86], "ICOHP_eV": [-5.05, -5.59], "ICOBI": [0.825, 0.934]}}], "broken_back_bonds_in_the_cell": 20}, "levels_eV": {"about": "The edges are the highest filled and lowest empty levels on the mesh, from the vacuum over the top face. The whole slab's are often states of its untreated back, so the upper half's take only levels with a third or more of their weight above about the starting slab's middle, and can jump by 1 eV or more as a level crosses that share. They are a thin slab's, which may be surface states, and aren't the bulk's ionisation energy or electron affinity.", "edges": {"r²SCAN+rVV10": {"before": {"whole_slab": [-5.5, -3.78], "upper_half": [-5.5, -3.78]}, "after": {"whole_slab": [-6.4, -4.66], "upper_half": [-6.66, -4.66]}}, "HSE06": {"before": {"whole_slab": [-6.16, -3.3], "upper_half": [-6.16, -3.3]}, "after": {"whole_slab": [-7.03, -4.21], "upper_half": [-7.03, -4.21]}}}, "rise_of_the_vacuum_level_over_the_held_atoms'_potential": {"r²SCAN+rVV10": 0.9, "RPBE": 0.94, "rev-vdW-DF2": 0.77, "HSE06": 0.95}}, "other_structures": {"others_that_r²SCAN+rVV10_relaxed_to_within_0.01_to_0.2_eV_a_cell": 5, "some_with_other_sites_or_bonds (which needn't be the next lowest)": [{"r²SCAN+rVV10_energy_above_this_one_eV_a_cell": 0.14, "added_atoms": "2 S bonded to 2 Sr and 1 Ti; 2 S bonded to 2 Sr and 2 Ti, with at least one of those over 0.6 Å above it; 2 S bonded to 2 Ti; 2 S bonded to 3 Sr and 2 Ti, with at least one of those over 0.6 Å above it; 2 S bonded to 4 Sr and 2 Ti, with at least one of those over 0.6 Å above it; 1 S bonded to 2 Sr and 1 Ti, with at least one of those over 0.6 Å above it; 1 S bonded to 3 Sr and 1 Ti, with at least one of those over 0.6 Å above it. Broken bonds of the surface's own: 20. New ones: 9."}, {"r²SCAN+rVV10_energy_above_this_one_eV_a_cell": 3.3, "added_atoms": "8 S bonded to 2 Ti; 4 S bonded to 4 Sr and 1 Ti. Broken bonds of the surface's own: 0."}]}, "structure": {"about": "Relaxed in r²SCAN+rVV10, in Cartesian Å, and without its 40 deepest atoms.", "cell": [[11.005, 0.0, 0.0], [0.0, 11.005, 0.0], [0.0, 0.0, 27.0]], "added": ["S 7.24 3.49 13.19", "S 0.62 9.92 13.16", "S 8.82 0.62 12.70", "S 4.43 10.11 11.81", "S 7.31 7.26 11.75", "S 4.68 4.75 10.90", "S 1.99 7.46 10.82", "S 10.65 2.43 10.74", "S 10.81 5.42 8.58", "S 2.64 2.53 8.56", "S 5.29 10.74 8.42", "S 7.97 8.08 8.40"], "others": ["Ti 2.24 9.63 11.62", "Ti 6.85 5.06 11.61", "Ti 10.69 0.10 11.33", "Ti 8.31 2.50 11.32", "Sr 7.29 10.13 10.64", "Sr 4.71 1.82 10.59", "Sr 10.03 7.57 10.55", "O 1.48 10.77 10.50", "Sr 1.80 4.58 10.49", "O 7.97 4.27 10.47", "O 7.13 1.62 10.28", "O 9.80 9.97 10.25", "Sr 4.73 7.48 9.32", "O 2.94 5.61 8.55", "O 5.63 2.92 8.45", "O 0.19 8.45 8.43", "O 8.28 0.13 8.40", "Ti 6.89 1.67 8.19", "Ti 9.57 9.99 8.18", "Ti 1.39 7.22 8.10", "Ti 4.19 4.39 8.09", "Sr 2.35 10.63 8.06", "Sr 7.94 5.14 8.02", "O 2.93 8.27 7.82", "O 5.55 5.66 7.82", "O 8.34 2.76 7.80", "O 10.99 0.14 7.79", "Sr 10.83 2.58 7.72", "O 4.04 4.17 6.23", "O 1.34 6.91 6.22", "O 6.82 1.40 6.20", "O 9.56 9.68 6.19", "O 9.56 4.21 5.96", "Ti 5.55 10.82 5.95", "Ti 8.28 8.14 5.94", "O 1.36 1.39 5.91", "Ti 2.79 2.58 5.90", "Ti 10.99 5.40 5.90", "Ti 2.95 8.20 5.89", "Ti 5.61 5.55 5.88", "Ti 8.28 2.68 5.88", "Ti 0.05 10.91 5.87", "O 1.25 4.11 5.86", "O 1.37 9.67 5.81", "O 4.08 9.67 5.80", "O 4.08 1.39 5.79", "O 9.61 6.92 5.79", "O 6.85 4.17 5.78", "O 6.91 6.86 5.78", "O 6.85 9.64 5.73", "O 9.64 1.47 5.71", "O 4.13 6.87 5.66"]}, "run_times": ["r²SCAN+rVV10 relaxation of the starting surface in our DFT code, with other functionals' single points (104 atoms): 1,175 s on 16 vCPUs (Intel Xeon).", "r²SCAN+rVV10 relaxations of a gas in our DFT code, with other functionals' single points, 4 runs (2 to 3 atoms): 143 to 800 s each on 8 vCPUs (AMD EPYC).", "relaxations with the treatment undone, on the learned potential PET-MAD-S (1.6): 156 s on 16 vCPUs (AMD EPYC 9755).", "HSE06 single points in our DFT code, from r²SCAN+rVV10's states, 2 runs (104 atoms): 46 to 51 s each on one H100.", "basin hopping on the learned potentials PET-MAD-XS and PET-MAD-S (1.6), 3 runs (104 atoms): 1,855 to 4,215 s each on 16 vCPUs (AMD EPYC, Intel Xeon).", "random changes to structures, with no calculation: 7 s on 4 vCPUs (AMD EPYC).", "relaxations with a learned potential, and not DFT, 2 runs (104 atoms): 5 to 12 s each on one shared H100.", "r²SCAN+rVV10 relaxations of a coverage's candidates in our DFT code, with other functionals' single points (104 atoms): 7,035 s on 16 vCPUs (Intel Xeon Platinum 8259CL)."]}